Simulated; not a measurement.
{"formula": "Ta2CrRu5B2", "space_group": "P4/mbm", "property": "Mössbauer parameters", "of": {"nucleus": "99Ru"}, "method": {"name": "r²SCAN", "program": "dft", "known_error": "In our tests its isomer shifts missed 11 measured ones by 0.06 mm/s on average, of a range of 1.9."}, "notes": ["The parameters are for atoms at rest. Velocities are for the γ ray of 89.4 keV. The coupling is eQVzz, for the excited level's tabulated quadrupole moment Q of +231 mb (Stone, IAEA, INDC(NDS)-0833, 2021). A site's number counts its element's sites in the structure's order.", "The hyperfine field rests on the calculated magnetic order, leaves out its orbital and dipolar parts, which can be as large, and isn't given as a value. In our tests on two oxides, with parallel spins, it was 0.9 and 2.9 times the measured one.", "The isomer shift is against Ru metal, from the density at the nucleus by a straight line that is fitted to the measured shifts of 11 sites. Four of those are complex ions, which we calculated in salts of our own choice. We haven't compared this nucleus's calculated couplings with measured ones.", "Spin–orbit coupling is left out, which can move the gradients at and beside Ta. In our tests it moved some heavy elements' by next to nothing, and Bi's in Bi₂Se₃ by over half.", "The gradients are those of the magnetic state, whose order, uneven filling of the orbitals or slight distortion can give a site a gradient or an asymmetry that the structure's symmetry forbids.", "The remaining notes are on the crystal's structure and ground state.", "r²SCAN can give a metal moments that are too large, or that the real one lacks, and can choose the wrong order."], "structure": {"cell": {"a": 9.248, "c": 2.968}, "sites": [["Ta", "4g", 0.1773, 0.6773, 0], ["Cr", "2a", 0, 0, 0], ["Ru", "2c", 0, 0.5, 0.5], ["Ru", "8j", 0.0709, 0.2149, 0.5], ["B", "4g", 0.3762, 0.8762, 0]], "relaxed_in": "r²SCAN", "starting_structure": "a guess, made by putting other elements into another crystal's structure, and relaxing or resizing it with learned potentials"}, "values": {"sites": {"Ru1": {"isomer_shift_mm_per_s": -0.07, "quadrupole_coupling_mm_per_s": 0.52, "Vzz_1e21_V_per_m2": 6.71, "asymmetry": 0.5, "Vzz_axis": "along c", "contact_hyperfine_field_T": null}, "Ru2": {"isomer_shift_mm_per_s": -0.11, "quadrupole_coupling_mm_per_s": -0.23, "Vzz_1e21_V_per_m2": -3.03, "asymmetry": 0.29, "Vzz_axis": "at right angles to c", "contact_hyperfine_field_T": null}}, "mean_isomer_shift_mm_per_s": -0.1}, "ground_state": {"method": "r²SCAN", "program": "dft", "energy_above_hull_meV_per_atom": 0, "magnetic_order": "ferromagnetic"}, "notes_on_the_results": {"notes": ["At Ru1 the calculation gives a contact hyperfine field of +0.5 T, counted as positive along the crystal's net spin moment.", "At Ru2 the calculation gives a contact hyperfine field of −1.5 T, counted as positive along the crystal's net spin moment.", "By Löwdin's projections, Ru1's d orbitals hold 7.23 electrons, and dxy + dx²−y² − (dxz + dyz)/2 − dz² is +0.08, with z along the axis of Vzz; Ru2's d orbitals hold 7.27 electrons, and dxy + dx²−y² − (dxz + dyz)/2 − dz² is −0.10, with z along the axis of Vzz. These counts move charge from anions to cations, so they compare only between sites with like neighbours, and to about 0.03 electron. A positive imbalance makes Vzz more positive, but uneven p orbitals, which aren't counted, often outweigh it."]}, "run_times": {"this_property": ["r²SCAN single point with electric field gradients, 2 runs (20 atoms, spin-polarised): 65 s (352 k-points) and 71 s (700 k-points) on 16 vCPUs.", "r²SCAN single point (20 atoms, 352 k-points, spin-polarised): 2.1 min on 16 vCPUs (Intel Xeon).", "Together these used 70 vCPU-minutes."]}}